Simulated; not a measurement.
{"formula": "InGa7Sb8", "space_group": "F-43m", "property": "Mössbauer parameters", "of": {"nucleus": "121Sb"}, "method": {"name": "r²SCAN+rVV10", "program": "dft", "known_error": "In our tests its isomer shifts missed 16 measured ones by 0.5 mm/s on average, and its quadrupole couplings missed 83 measured ones of various elements, three of them Sb's, by 10% in the median."}, "notes": ["The parameters are for atoms at rest. Velocities are for the γ ray of 37.13 keV. The coupling is eQVzz, for the ground level's tabulated quadrupole moment Q of −543 mb (Stone, IAEA, INDC(NDS)-0833, 2021). A site's number counts its element's sites in the structure's order.", "The isomer shift is against InSb, from the density at the nucleus by a straight line that is fitted to the measured shifts of 16 sites. In our tests that line put InSb itself at +0.47 mm/s, and not at zero. How well it ranks similar crystals hasn't been tested.", "Spin–orbit coupling is left out, which can move the gradients at and beside In and Sb. In our tests it moved some heavy elements' by next to nothing, and Bi's in Bi₂Se₃ by over half.", "The remaining notes are on the crystal's structure and ground state.", "With spin–orbit coupling a gap in r²SCAN+rVV10 is usually too narrow, so it needn't be nearer the real one than the gap without."], "caution": "The crystal's structure or ground state is in some doubt; see the notes after the results.", "values": {"sites": {"Sb1": {"isomer_shift_mm_per_s": 0.62, "quadrupole_coupling_mm_per_s": 0.01, "Vzz_1e21_V_per_m2": -0.034, "asymmetry": 0, "Vzz_axis": "along ⟨111⟩ (towards a neighbouring Ga)"}, "Sb2": {"isomer_shift_mm_per_s": 0.75, "quadrupole_coupling_mm_per_s": 1.8, "Vzz_1e21_V_per_m2": -4.11, "asymmetry": 0, "Vzz_axis": "along ⟨111⟩ (towards a neighbouring In)"}}, "mean_isomer_shift_mm_per_s": 0.69}, "structure": {"cell": {"a": 12.317}, "sites": [["In", "4a", 0, 0, 0], ["Ga", "4b", 0.5, 0.5, 0.5], ["Ga", "24g", 0.0002, 0.25, 0.25], ["Sb", "16e", 0.375, 0.375, 0.375], ["Sb", "16e", 0.8707, 0.8707, 0.8707]], "relaxed_in": "r²SCAN+rVV10", "starting_structure": "an ordered model of a disordered alloy, made by putting other elements into a structure from the Materials Project or the Crystallography Open Database and relaxing it with the learned potential PET-OMat"}, "ground_state": {"method": "r²SCAN+rVV10", "program": "dft", "energy_above_hull_meV_per_atom": 10, "magnetic_order": "none"}, "notes_on_the_results": {"notes": ["By Löwdin's projections, Sb1's valence shell holds 1.43 s and 3.34 p electrons, of which the p orbital along the axis of Vzz holds 1.11 electrons, and the two across it 1.11 each on average; Sb2's valence shell holds 1.42 s and 3.41 p electrons, of which the p orbital along the axis of Vzz holds 1.17 electrons, and the two across it 1.12 each on average. These counts move charge from anions to cations, so they compare only between sites with like neighbours, and to about 0.03 electron. In our tests an imbalance of under 0.2 electron followed the gradient poorly. In a few test crystals an s electron was worth about −19 mm/s of shift, and a p electron +1.", "The remaining notes are on the crystal's structure and ground state.", "In r²SCAN+rVV10, a gap as narrow as this crystal's is often half the real one, or less."]}, "run_times": {"this_property": ["r²SCAN+rVV10 single point with electric field gradients (16 atoms, 5×5×5 k-mesh): 17 s on 4 vCPUs (AMD EPYC).", "r²SCAN+rVV10 single point (16 atoms, 5×5×5 k-mesh): 56 s on 4 vCPUs (Intel Xeon).", "Together these used 4.9 vCPU-minutes."]}}